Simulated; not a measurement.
{"material": "amorphous SiO₂/largely crystalline HfO₂ with an oxide layer of Pr", "family": "dipole layers between amorphous silica and largely crystalline hafnia", "design": {"dopant": "Pr", "codopant": null, "share": 50}, "added_cations_1e14_per_cm2": {"Pr": 7.26}, "method": "Learned potentials made this structure. NEP89 quenched the two films, and PET-MAD relaxed them, and then, with every mass set to 25 u, melted the middle of the stack at 5000 K, held it at 3200 K for 4.5 ps, cooled it to 1400 K in 9 ps and then to 100 K, and relaxed it. r²SCAN in our DFT code at 500 eV (PAW, Γ point, dipole correction) then relaxed it for up to 12 steps, towards 0.12 eV/Å. Atoms tagged 0 stayed where the potentials put them, and those tagged 2 moved as one body. The undoped stacks' and crystalline oxides' values were calculated beforehand in our DFT code, with the same PAW files. A threshold shift is the vacuum step of a blank, which is the same stack with a layer of HfO₂, less this stack's. The learned potential is poor for open 4f shells, so it melted La in place of Pr, and only the DFT relaxation tells the two apart. There Pr is trivalent, with its 4f electrons held in the core, so their levels are left out of the gap.", "check_against_measurements": "This method missed its check: for six elements, differences between mean shifts were 0.32 V off, where 0.25 was allowed and predicting no change gives 0.44. That supports a large change's direction, and not its size. The other quantities are unchecked. No measured shift was compared for Pr.", "limits": "There is no silicon channel, gate metal or fixed charge, and the layer was put at the interface by hand. The potentials have no explicit long-range electrostatics. PET-MAD's energies favour large dipoles more than r²SCAN's do, so it probably exaggerates differences between layers. The slab's free faces can set its gap. The melt's height is fixed by an assumed volume for each oxide, which the added thickness mostly repeats.", "note": "This is one small glass. Its step scatters from glass to glass by 0.6 to 1.2 V, depending on the layer, so only the mean of many is a prediction. A state's shares are as our DFT code divides it among the atoms, and another division would give other shares.", "caution": "Some of these results are doubtful; see the notes after them.", "zero_of_the_shifts": "The blank only adds HfO₂ to HfO₂, which should shift nothing, yet its vacuum step lies 0.26 ± 0.05 V from that of the stack with no layer, for an unknown cause. So the zero of these shifts is unsure by about that much, and those from the blank were mostly more negative than the measured ones.", "threshold_shift_of_all_cells_V": {"mean": -0.682, "standard_error": 0.071, "cells": 128, "mean_from_the_stack_with_no_layer": -0.417}, "r2SCAN": {"vacuum_step_hafnia_less_silica_eV": 0.002, "slab_gap_eV": 3.575, "highest_filled_state_shares": {"O": 0.96, "Si": 0.0, "Hf": 0.04, "Pr": 0.0}, "lowest_empty_state_shares": {"O": 0.56, "Si": 0.08, "Hf": 0.0, "Pr": 0.36}, "threshold_shift_V": -1.341, "largest_force_left_eV_per_angstrom": 0.612, "dopants": {"Pr": {"effective_coordination_number": 5.37, "oxygen_bond_angstrom": 2.412, "share_of_its_oxygens_on_Si": 0.62, "share_of_its_oxygens_on_Hf": 0.53}}, "Si_O_Si_bridges": 38, "oxygens_on_one_Si": 20, "O_O_bonds": 0}, "structure_from_the_learned_potentials": {"cell_angstrom": [10.5, 10.5, 30.0], "elements": "O Si O O O O Si O O O Si O O O Si O O Si O Si O Si O O O Si O Si Si O Si Si O O O O Si O O O O O Si O O O O O Si Si Si Si O O O O O O O O Si O O Si Si Si O O Si O Si O Hf O O O Hf Hf Hf O O O Hf Hf O O O Hf Hf O O Hf O O O O Hf O O Hf Hf Hf O O O O O O Hf O Hf O O O O O Hf O Hf Hf O Hf O Hf O O O O O O Hf O Hf O O O O O Hf Hf O O O O Pr O O Pr O Pr Pr O O Pr O Pr O O O O O Pr Pr O", "tags": "10101111011001011011101010001011110111000010000100101010010000010110110022222221112212211212111112211222112221112121212121212121221122121211121111111111111111111111", "positions_angstrom": [[3.889, 3.714, 19.364], [9.276, 6.598, 9.07], [0.48, 0.337, 10.419], [2.996, 5.014, 5.353], [9.886, 10.392, 12.927], [6.488, 10.454, 11.08], [1.16, 5.468, 15.728], [9.53, 5.765, 13.023], [1.563, 6.036, 7.084], [8.839, 6.365, 10.58], [9.66, 0.147, 11.312], [9.256, 2.443, 7.637], [2.486, 1.594, 9.077], [8.847, 9.367, 10.746], [8.118, 1.306, 7.526], [8.617, 1.419, 11.251], [5.642, 2.42, 16.544], [5.619, 5.34, 8.624], [2.726, 0.449, 11.696], [1.864, 1.22, 10.527], [2.108, 10.368, 14.481], [3.418, 9.474, 7.607], [4.449, 9.905, 13.244], [8.483, 7.932, 8.552], [6.434, 7.894, 10.921], [4.455, 5.193, 6.056], [5.246, 6.572, 5.693], [1.819, 4.564, 6.42], [7.39, 9.046, 11.395], [4.248, 5.209, 7.714], [2.847, 10.002, 13.077], [0.737, 3.898, 10.531], [3.482, 2.054, 14.812], [9.696, 3.939, 11.133], [0.328, 7.123, 9.016], [7.33, 4.759, 11.978], [5.776, 5.824, 17.67], [1.488, 5.216, 11.007], [0.644, 3.569, 8.924], [4.739, 2.2, 7.77], [10.146, 8.079, 6.642], [4.772, 8.794, 7.031], [8.834, 5.199, 11.689], [6.522, 4.073, 8.105], [7.016, 1.912, 6.492], [3.622, 9.763, 9.21], [6.17, 6.789, 8.152], [9.12, 8.969, 15.201], [5.922, 2.996, 7.014], [5.887, 7.631, 6.778], [7.13, 1.385, 10.535], [8.675, 8.676, 7.126], [2.384, 8.525, 12.541], [8.685, 10.321, 7.175], [1.42, 2.605, 11.239], [0.257, 4.085, 6.317], [2.465, 3.141, 6.942], [7.815, 0.652, 14.31], [2.119, 8.528, 7.46], [7.323, 1.287, 8.941], [10.026, 3.853, 7.771], [3.101, 0.407, 6.874], [5.366, 3.873, 5.754], [5.895, 4.177, 11.485], [0.922, 7.451, 7.523], [8.649, 9.812, 13.935], [6.218, 2.638, 10.962], [9.201, 5.213, 8.171], [2.302, 1.203, 15.508], [5.391, 5.124, 10.214], [3.167, 1.871, 7.622], [7.318, 8.254, 6.288], [9.828, 2.481, 23.118], [8.473, 9.485, 24.578], [3.222, 5.98, 24.588], [8.472, 5.98, 24.579], [9.84, 5.98, 23.111], [7.171, 4.228, 24.217], [9.84, 9.482, 23.109], [8.896, 1.952, 16.663], [6.386, 7.119, 18.533], [7.049, 10.426, 17.222], [1.926, 7.73, 24.218], [7.177, 7.731, 24.209], [7.398, 5.336, 20.468], [8.414, 0.745, 22.628], [6.023, 2.483, 24.646], [7.275, 2.52, 17.745], [7.795, 7.364, 20.323], [3.164, 4.223, 22.637], [2.013, 6.639, 19.858], [1.918, 0.733, 24.225], [0.452, 6.767, 15.042], [6.986, 9.263, 19.983], [7.362, 1.771, 19.546], [9.896, 9.512, 20.897], [2.469, 4.983, 18.71], [0.77, 2.481, 24.647], [5.693, 4.228, 22.833], [5.755, 9.161, 18.175], [0.112, 2.882, 17.58], [4.588, 5.981, 23.115], [0.444, 4.228, 22.835], [6.032, 5.986, 24.638], [2.921, 0.558, 16.895], [3.89, 8.492, 18.679], [3.176, 7.733, 22.633], [5.692, 0.735, 22.833], [4.576, 2.482, 23.124], [0.796, 1.747, 15.738], [0.643, 0.687, 20.531], [1.834, 9.223, 20.596], [6.033, 9.479, 24.639], [4.15, 5.839, 17.636], [5.703, 7.732, 22.821], [4.608, 6.06, 20.932], [7.171, 0.734, 24.216], [1.662, 6.016, 17.15], [4.587, 9.482, 23.117], [0.383, 7.926, 19.89], [3.214, 2.484, 24.606], [3.437, 8.021, 20.558], [8.415, 4.222, 22.629], [5.55, 4.354, 20.433], [0.781, 5.984, 24.642], [4.681, 9.542, 21.089], [3.222, 9.484, 24.589], [10.003, 2.433, 21.019], [0.444, 0.735, 22.834], [3.163, 0.744, 22.638], [3.494, 1.844, 18.504], [0.798, 8.743, 18.088], [1.919, 4.228, 24.224], [8.464, 2.483, 24.597], [2.205, 3.204, 17.508], [0.455, 7.732, 22.824], [4.912, 4.226, 12.735], [8.428, 7.733, 22.624], [6.142, 0.61, 20.643], [9.336, 4.245, 20.302], [2.377, 1.37, 19.941], [0.78, 9.478, 24.64], [5.043, 0.538, 18.919], [0.014, 1.134, 18.659], [9.324, 9.935, 17.4], [10.451, 4.368, 15.939], [8.834, 3.792, 18.404], [4.654, 4.109, 15.017], [5.279, 2.447, 21.083], [2.653, 8.334, 16.81], [8.52, 6.05, 15.21], [4.934, 8.974, 16.336], [7.67, 8.882, 13.002], [1.372, 6.456, 12.855], [6.304, 5.829, 16.145], [4.396, 8.825, 10.968], [9.039, 7.755, 18.897], [9.775, 6.216, 20.886], [0.609, 4.224, 19.232], [2.372, 5.09, 14.7], [6.218, 4.397, 18.408], [5.56, 0.383, 15.229], [9.31, 2.53, 14.35], [7.835, 4.0, 14.775]]}, "structure_after_r2SCAN": {"cell_angstrom": [10.5, 10.5, 30.0], "elements": "O Si O O O O Si O O O Si O O O Si O O Si O Si O Si O O O Si O Si Si O Si Si O O O O Si O O O O O Si O O O O O Si Si Si Si O O O O O O O O Si O O Si Si Si O O Si O Si O Hf O O O Hf Hf Hf O O O Hf Hf O O O Hf Hf O O Hf O O O O Hf O O Hf Hf Hf O O O O O O Hf O Hf O O O O O Hf O Hf Hf O Hf O Hf O O O O O O Hf O Hf O O O O O Hf Hf O O O O Pr O O Pr O Pr Pr O O Pr O Pr O O O O O Pr Pr O", "tags": "10101111011001011011101010001011110111000010000100101010010000010110110022222221112212211212111112211222112221112121212121212121221122121211121111111111111111111111", "positions_angstrom": [[4.08, 4.576, 18.934], [9.276, 6.598, 9.07], [0.586, 0.322, 10.443], [2.996, 5.014, 5.353], [10.068, 10.665, 12.976], [6.671, 10.43, 11.14], [1.102, 6.233, 15.332], [9.432, 5.623, 13.054], [1.563, 6.036, 7.084], [8.874, 6.373, 10.593], [9.78, 0.212, 11.365], [9.256, 2.443, 7.637], [2.486, 1.594, 9.077], [9.031, 9.306, 10.985], [8.118, 1.306, 7.526], [8.741, 1.447, 11.099], [5.377, 3.151, 16.468], [5.619, 5.34, 8.624], [2.895, 0.648, 11.606], [1.898, 1.294, 10.522], [2.238, 10.806, 14.315], [3.418, 9.474, 7.607], [4.635, 10.236, 13.118], [8.483, 7.932, 8.552], [6.602, 7.888, 11.339], [4.455, 5.193, 6.056], [5.246, 6.572, 5.693], [1.819, 4.564, 6.42], [7.565, 9.078, 11.687], [4.248, 5.209, 7.714], [3.037, 10.278, 12.994], [0.765, 3.959, 10.521], [3.578, 2.55, 14.379], [9.718, 3.938, 11.09], [0.328, 7.123, 9.016], [7.361, 4.619, 11.934], [5.854, 6.636, 17.158], [1.472, 5.3, 10.96], [0.644, 3.569, 8.924], [4.739, 2.2, 7.77], [10.146, 8.079, 6.642], [4.772, 8.794, 7.031], [8.816, 5.155, 11.647], [6.522, 4.073, 8.105], [7.016, 1.912, 6.492], [3.622, 9.763, 9.21], [6.17, 6.789, 8.152], [9.232, 9.833, 15.478], [5.922, 2.996, 7.014], [5.887, 7.631, 6.778], [7.207, 1.378, 10.543], [8.675, 8.676, 7.126], [2.618, 8.768, 12.509], [8.685, 10.321, 7.175], [1.436, 2.671, 11.23], [0.257, 4.085, 6.317], [2.465, 3.141, 6.942], [7.929, 1.226, 13.93], [2.119, 8.528, 7.46], [7.323, 1.287, 8.941], [10.026, 3.853, 7.771], [3.101, 0.407, 6.874], [5.366, 3.873, 5.754], [5.885, 4.13, 11.472], [0.922, 7.451, 7.523], [8.795, 10.338, 14.054], [6.204, 2.568, 10.977], [9.201, 5.213, 8.171], [2.395, 1.79, 15.149], [5.417, 5.101, 10.202], [3.167, 1.871, 7.622], [7.318, 8.254, 6.288], [10.153, 3.251, 22.662], [8.798, 10.254, 24.123], [3.547, 6.75, 24.133], [8.797, 6.75, 24.124], [10.165, 6.749, 22.656], [7.496, 4.998, 23.762], [10.165, 10.252, 22.654], [9.189, 2.468, 16.408], [6.534, 7.918, 17.958], [7.028, 11.401, 16.71], [2.251, 8.5, 23.763], [7.502, 8.501, 23.754], [7.649, 6.089, 20.001], [8.739, 1.514, 22.172], [6.348, 3.252, 24.191], [7.437, 3.281, 17.143], [7.981, 8.102, 19.924], [3.489, 4.993, 22.182], [2.282, 7.41, 19.437], [2.243, 1.502, 23.77], [0.239, 7.416, 14.613], [7.325, 10.063, 19.34], [7.641, 2.393, 18.955], [10.166, 10.314, 20.438], [2.623, 5.775, 18.248], [1.095, 3.251, 24.192], [6.018, 4.998, 22.378], [5.874, 9.976, 17.665], [0.332, 3.545, 17.224], [4.913, 6.751, 22.66], [0.769, 4.998, 22.38], [6.357, 6.756, 24.182], [2.972, 1.314, 16.599], [4.069, 9.276, 18.248], [3.502, 8.503, 22.178], [6.017, 1.505, 22.378], [4.901, 3.252, 22.669], [0.961, 2.473, 15.265], [1.103, 1.457, 20.165], [2.14, 10.006, 20.254], [6.358, 10.249, 24.184], [4.227, 6.614, 17.118], [6.028, 8.502, 22.366], [4.935, 6.888, 20.476], [7.496, 1.503, 23.761], [1.73, 6.832, 16.678], [4.912, 10.252, 22.662], [0.628, 8.677, 19.57], [3.539, 3.254, 24.151], [3.727, 8.78, 20.122], [8.74, 4.992, 22.174], [5.78, 5.154, 19.934], [1.106, 6.754, 24.187], [5.077, 10.216, 20.631], [3.547, 10.254, 24.134], [10.315, 3.208, 20.589], [0.769, 1.505, 22.379], [3.488, 1.514, 22.183], [3.837, 2.687, 17.966], [0.924, 9.531, 17.838], [2.244, 4.998, 23.769], [8.79, 3.252, 24.142], [2.481, 4.048, 16.935], [0.78, 8.501, 22.369], [4.947, 4.297, 12.719], [8.753, 8.503, 22.169], [6.411, 1.392, 20.142], [9.584, 4.978, 19.874], [2.7, 2.272, 19.47], [1.105, 10.248, 24.185], [5.186, 1.257, 18.561], [0.349, 1.859, 18.338], [9.239, 10.763, 17.669], [10.507, 5.05, 15.665], [9.027, 4.452, 18.011], [4.337, 4.748, 14.922], [5.609, 3.241, 20.589], [2.683, 9.125, 16.489], [8.494, 6.454, 15.13], [4.991, 9.806, 15.889], [7.908, 9.136, 13.289], [1.027, 7.017, 12.445], [6.252, 6.575, 15.592], [4.615, 8.993, 11.017], [9.263, 8.39, 18.575], [10.072, 6.923, 20.492], [0.834, 4.953, 18.764], [2.227, 5.842, 14.204], [6.395, 5.256, 17.903], [5.66, 1.18, 14.812], [9.437, 3.099, 14.188], [7.754, 4.266, 15.206]]}, "notes_on_the_results": {"known_limit": "Where our DFT code holds a lanthanide's 4f shell in the core, it uses pslibrary's PAW files with an added f projector. That projector was set by agreement with VASP, so a repeat in VASP isn't wholly independent. "}, "run_times": ["melt and quench of 2 cells with the learned potential PET-MAD, 64 runs (164 atoms): 1,977 to 4,476 s each on 4 vCPUs (AMD EPYC, Intel Xeon).", "r²SCAN relaxation in our DFT code, 128 runs (164 atoms): 141 to 1,120 s each on 16 vCPUs (AMD EPYC, Intel Xeon).", "HSE06 single point in our DFT code, 4 runs (164 atoms): 504 to 854 s each on 16 vCPUs (AMD EPYC, Intel Xeon)."]}